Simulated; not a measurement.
{"formula": "SrZnF4", "space_group": "I4_1/a", "property": "vacancy", "of": {"defect": "Sr vacancy", "charge": 0}, "method": {"name": "r²SCAN supercell, relaxed in a fixed cell", "program": "dft", "known_error": "In 25 pure metals the vacancy's energy was 0.3 eV from the measured one on average and up to 1.1 eV off, and five vacancies other than O's in compounds with a gap were 0.2 to 1.1 eV too low; no alloy or metallic compound was checked, and of magnetic compounds only two oxides, whose O vacancies were 0.3 and 0.9 eV too high."}, "notes": ["It is in a supercell of 60 atoms that repeats every 10.4 Å.", "In the compound the chemical potential of Sr is at most its element's, and wherever it is lower, the vacancy costs less by as much.", "Only the neutral defect was calculated, though in a crystal with a gap a charged one may cost less.", "The remaining notes are on the crystal's structure and ground state.", "The gap of a halide in r²SCAN is typically 25 to 35% too narrow, by our tests."], "caution": "Some of these results are doubtful; see the notes after them.", "values": {"formation_energy_with_its_atom_put_in_its_element_eV": 14.06, "the_same_with_no_atom_moved_eV": 15.58, "element_as": "fcc Sr (space group Fm-3m, ferromagnetic in r²SCAN, unlike the real metal; the moments lower that metal by about 8 meV per Sr atom)", "change_of_net_moment_muB": 2.0}, "structure": {"origin_choice": 2, "cell": {"a": 5.445, "c": 11.635}, "sites": [["Sr", "4a", 0, 0.25, 0.125], ["Zn", "4b", 0, 0.25, 0.625], ["F", "16f", 0.1638, -0.0036, 0.7103]], "relaxed_in": "r²SCAN", "starting_structure": "a measured one from the Crystallography Open Database"}, "ground_state": {"method": "r²SCAN", "program": "dft", "energy_above_hull_meV_per_atom": 17, "magnetic_order": "none"}, "notes_on_the_results": {"notes": ["Relaxing moves the nearest atoms: 8 F by 0.24 Å outwards on average. The distances that shorten by 0.4 Å or more, to under 3.6 Å, are 8 F–Zn from 2.99 to 2.12 Å and 4 F–F from 3.77 to 3.28 Å.", "The crystal's gap in r²SCAN is 5.91 eV, and the vacancy leaves 2.0 empty states about 0.3 eV above the valence band. Its filled levels lie up to about 0.3 eV above the valence band.", "Many real oxides, nitrides and halides trap a hole on one or two anions beside a cation's vacancy, and a functional without exact exchange tends to spread it. So such a vacancy's empty levels may lie much deeper in the gap, and nothing here shows that it is a shallow acceptor.", "A learned potential (PET-OMat) gave DFT its first guess. It also pushed the atoms around this vacancy to look for other minima, and the lowest that it reached in that way led DFT to the same energy as another starting structure. From the undistorted crystal, DFT reached the same energy. Four further starting structures for DFT had a new bond between two of the vacancy's anions. Those gave no clearly lower form."]}, "run_times": {"this_property": ["The learned potential PET-OMat, relaxations of a supercell with a vacancy (59 atoms, 1 defect position): 59 s on 16 vCPUs (AMD EPYC).", "r²SCAN relaxation in a fixed cell, 15 runs (2×2×2 k-mesh): from 24 s (60 atoms, 5 steps) to 2.4 min (59 atoms, 11 steps) on 16 vCPUs (Intel Xeon), summing to 14 min.", "r²SCAN single point, 31 runs (59 atoms, spin-polarised): from 19 s to 1.9 min (both of those: 2×2×2 k-mesh) on 16 vCPUs, summing to 26 min.", "r²SCAN single point, 2 runs (12 atoms): 9 s (40 k-points) and 17 s (135 k-points) on 4 vCPUs (Intel Xeon).", "Together these used 11 vCPU-hours.", "Its runs, timed or not, include those on the perfect crystal, but not any shared ones behind its element's energy."]}}